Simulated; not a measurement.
{"material": "amorphous Ge₃₁Se₆₉", "nominal_atomic_percent": {"Ge": 31.0, "Se": 69.0}, "how_its_cells_were_made": "A learned potential (a NEP) cooled 6 melts of about 100 atoms (starting temperature 1200 K) at 0.7 K/ps, under 0.3 GPa, and another, PET-MAD, annealed them. VASP, in r²SCAN+rVV10 without spin, then relaxed each glass's atoms and volume at 0 K. The melts were cooled under a load, which was chosen to bring six trial glasses near their measured densities. So fast a quench leaves more disorder than a real glass has, and the composition may really crystallise or unmix.", "cell": "Number 3 of 6. One cell's values scatter about the glass's.", "atoms_in_the_cell": {"Ge": 31, "Se": 69}, "structure": {"method": "A learned potential's quench, last relaxed in r²SCAN+rVV10 by our DFT code.", "cubic_cell_side_angstrom": 14.604, "positions_angstrom": {"Ge": [[10.15, 8.89, 9.06], [13.72, 4.24, 12.82], [1.01, 6.73, 8.76], [12.85, 12.29, 11.21], [0.17, 3.3, 3.35], [11.74, 4.04, 1.47], [8.37, 2.19, 8.67], [7.02, 14.28, 1.81], [4.56, 12.08, 5.52], [5.1, 12.68, 12.17], [11.9, 0.58, 9.65], [9.56, 9.16, 1.6], [0.22, 12.75, 14.08], [6.55, 7.15, 2.96], [8.29, 4.68, 0.59], [2.16, 1.79, 5.18], [9.91, 5.35, 8.98], [5.78, 9.95, 11.17], [6.6, 1.75, 14.22], [4.7, 9.03, 5.41], [0.77, 5.69, 0.39], [9.4, 0.41, 6.33], [3.66, 0.3, 7.44], [7.41, 7.19, 6.73], [14.48, 11.21, 2.14], [12.2, 9.56, 14.01], [3.15, 7.55, 11.28], [12.59, 7.23, 6.92], [13.11, 0.86, 12.87], [5.14, 1.09, 10.49], [12.45, 9.41, 4.05]], "Se": [[2.5, 4.89, 8.93], [8.61, 2.68, 6.37], [7.22, 9.18, 1.93], [5.45, 12.53, 2.08], [13.63, 4.31, 10.45], [7.63, 5.48, 8.32], [13.48, 6.4, 13.75], [3.69, 14.14, 13.49], [9.8, 10.1, 14.08], [0.06, 0.44, 0.01], [2.84, 10.43, 5.82], [5.18, 7.72, 7.31], [4.24, 2.26, 6.22], [12.81, 11.9, 0.5], [6.4, 10.65, 5.11], [0.57, 12.31, 11.83], [9.07, 14.02, 2.94], [11.7, 0.07, 5.94], [4.29, 7.66, 3.51], [12.66, 2.36, 2.98], [12.37, 9.23, 8.17], [12.5, 1.65, 7.46], [3.98, 13.46, 3.64], [11.86, 2.84, 13.52], [12.19, 10.07, 11.55], [12.69, 12.87, 8.98], [9.45, 3.25, 2.03], [13.75, 6.68, 10.21], [1.05, 3.52, 14.06], [7.52, 3.61, 13.17], [5.88, 1.8, 1.85], [3.79, 11.25, 10.82], [7.14, 10.61, 9.33], [13.95, 12.56, 4.02], [10.59, 7.01, 1.67], [2.31, 8.64, 9.35], [5.52, 7.63, 11.42], [2.59, 7.24, 0.24], [7.79, 14.33, 14.15], [0.58, 3.44, 5.7], [11.52, 13.7, 12.65], [13.31, 10.95, 5.67], [2.67, 5.19, 11.25], [2.0, 8.61, 13.06], [9.72, 6.31, 14.21], [0.32, 7.05, 6.52], [1.96, 1.79, 2.82], [2.96, 0.67, 9.7], [6.47, 11.06, 13.19], [1.76, 14.24, 6.2], [4.47, 1.66, 12.89], [6.1, 2.85, 9.32], [10.63, 10.62, 3.17], [7.88, 6.15, 4.64], [9.9, 3.28, 10.13], [6.18, 5.48, 1.32], [14.29, 8.94, 2.6], [1.83, 11.79, 0.91], [8.23, 13.4, 5.04], [11.77, 7.28, 4.7], [14.15, 1.35, 10.85], [9.28, 10.68, 10.35], [11.64, 5.09, 7.38], [0.58, 5.56, 2.75], [8.92, 14.49, 8.63], [9.17, 8.76, 6.91], [10.17, 7.06, 10.58], [5.28, 13.2, 7.49], [6.6, 13.93, 10.82]]}}, "density": {"method": "The volume that VASP's r²SCAN+rVV10 gave after the learned potential's quench.", "known_error": "It was about 4% under the measured density in 32 chalcogenide glasses and films.", "g_per_cm3": 4.11}, "thermal_conductivity": {"method": "Calculated by the harmonic theory of Allen and Feldman, in r²SCAN+rVV10 without spin, by our plane-wave PAW DFT code. That relaxed the cell's atoms again at its volume, to 0.003 eV/Å, and found its force constants by perturbation theory, at 300 eV and Γ. They were interpolated to 4×4×4 wavevectors, with the long-ranged forces of the Born charges. A mode's diffusivity sums its couplings to the others by the heat flux, and we gave that sum's delta function a Gaussian's standard deviation of 0.4 meV, which is four spacings of the lower half of the modes. The modes have Bose–Einstein statistics, and the structure is frozen at every temperature. Anharmonicity, the long free paths of sound waves, any electrons' heat and a film's interfaces are left out.", "known_error": "It usually reads low, and it failed its check on changes. For about 35 chalcogenide glasses and films at room temperature, it gave a median of about 0.75 of the measured value, and 0.6 to 1.15 for eight in ten. Most bulk selenides read about 0.7, as did Ge₂Sb₂Te₅, the best-measured film, while one laboratory's films and two Te-rich glasses mostly read high. It followed the changes among bulk Ge–Ga–Se glasses, but among like tellurides it did worse than assuming none. Other temperatures are unchecked, and many such glasses soften or crystallise below 600 K.", "at_300_k_w_per_m_k": 0.145, "along_x_y_and_z_at_300_k_w_per_m_k": [0.111, 0.155, 0.17], "by_temperature_w_per_m_k": {"100 K": 0.128, "150 K": 0.137, "200 K": 0.142, "250 K": 0.144, "300 K": 0.145, "400 K": 0.147, "500 K": 0.147, "600 K": 0.148}}, "dielectric_response": {"method": "Perturbation theory in r²SCAN+rVV10 by our DFT code, on one shifted k-point, with the ions' part from the harmonic modes at Γ. One soft mode can dominate that part in a cell.", "known_error": "These weren't checked against measurements, and defect levels in a quenched cell's gap can inflate them. In 99 chalcogenide cells the electronic constant was a median 6% above that of a method in VASP, and the static one 9%.", "electronic_dielectric_constant": 6.06, "static_dielectric_constant": 8.16, "mean_born_charges_e": {"Ge": 2.32, "Se": -1.04}}, "run_times": ["r²SCAN+rVV10 relaxation, perturbation theory with a field and Allen–Feldman sums in our DFT code (100 atoms): 1,084 s on 16 vCPUs (AMD EPYC)."]}